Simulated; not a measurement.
{"formula": "La2Pt4Ga5", "space_group": "Fmmm", "property": "optical response and colour of a metal", "method": {"name": "r²SCAN", "program": "dft", "known_error": "In our tests on 21 metals, its reflectance near 633 nm missed the measured one by 4 percentage points in the median, but by 19 to 28 in copper, TiN and AuAl₂, and in an earlier test by 38 in VN."}, "notes": ["The spectrum is that of independent particles, without local fields or spin–orbit coupling. The free electrons' damping isn't calculated, but taken as 0.1 eV. The transitions between bands are smeared by 0.1 eV, and their lifetimes, which would smooth peaks and dips, are left out.", "A reflectance is a flat surface's at normal incidence, and the colour is that of its mirror reflection in daylight. They and ε are means over polarisations. The film is free-standing and has that mean ε, and the sunlight is AM1.5G. The sphere is far smaller than the wavelength, and a value for a range is a mean over photon energy.", "r²SCAN misplaces the f levels of La, so the transitions from or to them are unreliable.", "The lowest plasmon is taken as the first energy at which ε₁ rises through zero with an ε₂ under 2, or under 5 if that zero is sharp. The strongest peak of energy loss can lie far higher. Over 8 eV ε₁ often grazes zero, so the plasmon can be many eV wide, and another zero could have counted. Its energy hasn't been tested against measurement."], "values": {"unscreened_plasma_energy_of_free_electrons_eV": 3.85, "least_unscreened_plasma_energy_over_polarisations_eV": 2.77, "polarisation_of_plasmon_and_onset": "along a", "lowest_plasmon_eV": 14.29, "interband_onset_eV": null, "reflectance_percent": {"450 nm": 44, "550 nm": 51, "633 nm": 49, "650 nm": 48}, "permittivity_at_633_nm": {"ε1": 1.6, "ε2": 16}, "interband_ε2": {"0.5 eV": 72, "0.75 eV": 46, "1 eV": 34, "1.25 eV": 20, "1.5 eV": 19, "2 eV": 17, "3 eV": 13, "5 eV": 8.9}, "colour_CIELAB": {"L*": 76, "a*": -3, "b*": 6, "C*": 7}, "sunlight_absorbed_by_an_opaque_piece_percent": 43, "daylight_through_a_10_nm_film_percent": 28, "width_of_hyperbolic_range_eV": 0.0, "absorption_of_a_small_sphere_in_water_um2_per_um3": {"400 to 700 nm": 17, "700 to 1350 nm": 6.9}, "mean_interband_ε2_from_800_to_2500_nm": 35}, "structure": {"cell": {"a": 5.573, "b": 9.642, "c": 15.871}, "sites": [["La", "8i", 0, 0, 0.3628], ["Pt", "16m", 0, 0.1534, 0.1321], ["Ga", "4a", 0, 0, 0], ["Ga", "8e", 0.25, 0.25, 0], ["Ga", "8f", 0.25, 0.25, 0.25]], "relaxed_in": "r²SCAN", "starting_structure": "a calculated one from the Alexandria database"}, "ground_state": {"method": "r²SCAN", "program": "dft", "energy_above_hull_meV_per_atom": 83, "magnetic_order": "none"}, "notes_on_the_results": {"notes": ["The free electrons' plasma energy is 3.85 eV (4.3 along a, 4.2 along b and 2.8 along c). The plasmon is given for light polarised along a, where the crystal conducts best. That polarisation's ε₁ first rises through zero at 1.76 eV, but with an ε₂ of 16 that is too damped to count as a plasmon. The lowest zero that is sharp, or has little loss, is the plasmon at 14.29 eV.", "For light polarised along a, the ε₂ of the transitions between bands is already over 1 at 0.3 eV, the lowest energy that is looked at, so no onset is given. A clear window, in which it stays under 1 just above the plasmon, is looked for only where the plasmon lies under 5 eV.", "At 633 nm, depending on the polarisation, it reflects 49% along a, 45% along b and 52% along c, a contrast of 7 points.", "The absorption of a small sphere of it in water has no strong, clear peak between 0.5 and 5 eV, but rises to 55 μm² per μm³ by 5 eV. The sphere's plasmon needs ε₁ near −3.5 and a small ε₂.", "From 2.09 eV to 5.17 eV, ε₁ is negative for one polarisation and positive for another, and that is the widest of several such stretches. But to count as hyperbolic it has to be larger in size than ε₂ in both, and no such range is 0.05 eV wide. Within that stretch it comes nearest at 2.28 eV, where ε is −1.7 + 18i along a, −2.5 + 12i along b and 2.4 + 18i along c."]}, "run_times": {"this_property": ["r²SCAN single point with independent-particle optics (11 atoms, 288 k-points, 144-point k-mesh for the optics, 188 bands, k·p interpolation between the k-points): 2.2 min on 4 vCPUs (AMD EPYC)."]}}